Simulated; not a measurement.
{"formula": "Sr2Ge3O8", "space_group": "C2/m", "property": "dielectric response", "method": {"name": "r²SCAN perturbation theory, at 0 K", "program": "dft", "known_error": "In our tests against measurements, in r²SCAN, electronic permittivities of main-group and closed-shell compounds were typically 4% too high (65 crystals), and static ones under 20 were 4% off (85, mostly measured at room temperature)."}, "notes": ["The indices and the reflectance, at normal incidence, hold well below the gap and above the vibrations, and the polarisability is by Clausius and Mossotti's relation. A single permittivity is a mean over directions, and the single index and the reflectance follow from the mean electronic permittivity. The principal indices are listed lowest first, and the birefringence is their spread.", "Tensors have x along a and y in the plane of a and b, and a Born tensor is that of the atom at its site's listed position, with a row for each direction of the field. An element's sites are numbered in the structure's order.", "The listed frequencies are harmonic, at Γ and transverse, with each degenerate set given once. Stability away from Γ wasn't calculated.", "The remaining notes are on the crystal's structure and ground state.", "The gap in r²SCAN is typically 20 to 30% too narrow, by our tests."], "structure": {"cell": {"a": 11.768, "b": 5.973, "c": 4.969, "beta": 109.83}, "sites": [["Sr", "4i", 0.2778, 0, 0.8312], ["Ge", "2a", 0, 0, 0], ["Ge", "4h", 0, 0.2639, 0.5], ["O", "4i", 0.0936, 0, 0.3969], ["O", "4i", 0.3983, 0, 0.5256], ["O", "8j", 0.0904, 0.218, 0.8828]], "relaxed_in": "r²SCAN", "starting_structure": "a calculated one from the Alexandria database"}, "values": {"static_permittivity": 11.4, "electronic_permittivity": 3.41, "ionic_permittivity": 8.01, "refractive_index": 1.85, "principal_refractive_indices": [1.798, 1.861, 1.876], "birefringence": 0.078, "reflectance_below_the_gap": 0.088, "electronic_polarisability_Å3_per_formula_unit": 17.5, "static_permittivity_tensor": [[9.24, 0, -1.27], [0, 15.4, 0], [-1.27, 0, 9.6]], "electronic_permittivity_tensor": [[3.24, 0, -0.04], [0, 3.52, 0], [-0.04, 0, 3.46]], "born_charges_e": [{"site": "Sr", "mean": 2.54, "tensor": [[3.07, 0, 0.33], [0, 2.17, 0], [0.38, 0, 2.4]]}, {"site": "Ge1", "mean": 3.73, "tensor": [[3.18, 0, -1.02], [0, 3.65, 0], [-1.06, 0, 4.35]]}, {"site": "Ge2", "mean": 3.66, "tensor": [[2.65, 0, -0.09], [0, 4.64, 0], [-0.14, 0, 3.71]]}, {"site": "O1", "mean": -2.13, "tensor": [[-1.77, 0, -0.01], [0, -2.23, 0], [0.07, 0, -2.38]]}, {"site": "O2", "mean": -1.98, "tensor": [[-2.01, 0, 0.31], [0, -2.47, 0], [0.27, 0, -1.46]]}, {"site": "O3", "mean": -1.98, "tensor": [[-1.76, -0.33, -0.01], [-0.36, -1.96, 0.1], [-0.03, 0.06, -2.21]]}], "infrared_active_frequencies_cm-1": [126, 148, 182, 191, 200, 328, 331, 362, 363, 381, 413, 491, 543, 584, 592, 610, 614, 706], "permittivity_that_each_adds": [0.19, 0.57, 1.96, 0.19, 1.03, 0.82, 0.0, 1.67, 0.13, 0.26, 0.16, 0.07, 0.31, 0.48, 0.06, 0.1, 0.0, 0.01], "other_optical_frequencies_cm-1": [58, 138, 151, 158, 213, 277, 288, 322, 342, 387, 439, 442, 541, 552, 608, 616, 693, 711], "highest_polar_longitudinal_frequency_cm-1": 737}, "ground_state": {"method": "r²SCAN", "program": "dft", "energy_above_hull_meV_per_atom": 51, "magnetic_order": "none"}, "notes_on_the_results": {"notes": ["Of the 8.01 that the ions add to the mean permittivity, 1.96 comes from the vibration at 182 cm⁻¹ (kinetic energy 42% Ge, 35% O and 23% Sr), 1.67 from that at 362 cm⁻¹ (59% O and 41% Ge) and 1.03 from that at 200 cm⁻¹ (50% Sr, 26% Ge and 24% O). The lowest vibration that adds 0.1 or more is at 126 cm⁻¹ (52% Ge and 41% Sr), and adds 0.19. The polar vibrations' mean frequency, weighted by what each adds and taken over inverse squares, is 227 cm⁻¹.", "The lowest optical vibration's kinetic energy is 56% Ge and 42% O, and the highest one's 99% O.", "The structure's symmetry forbids piezoelectricity."]}, "run_times": {"this_property": ["r²SCAN DFPT Γ-point phonons, permittivity and Born charges with their ground state (13 atoms, 60 k-points, further k-points of its own for the field's response): 25 s on 16 vCPUs (AMD EPYC)."]}}